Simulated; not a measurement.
{"formula": "Ba4Y2Cu6O13", "space_group": "Pmmm", "property": "surface energy and work function", "of": {"face": "(0 1 0)", "terminations": ["Ba (out of Ba2YO2), with Cu3O5 at 1.87 Å, Ba2YO2 at 3.76 Å and Cu3O4 at 5.70 Å beneath it as cut", "BaYO2 (out of Ba2YO2), with Cu3O4 at 1.93 Å beneath it as cut"]}, "method": {"name": "r²SCAN on a slab", "program": "dft", "known_error": "In our r²SCAN tests on four faces of Fe and Ni, work functions were 0.25 to 1.0 eV too low, and Fe's mean surface energy matched measurement; other magnets' are untested."}, "notes": ["The slab was started in the crystal's magnetic order, and no other was tried at the face.", "The surface stress is rough: in our test on one face of a metal, it went from 0.8 to 1.9 N/m with the mesh and the thickness.", "The moments are sizes, for each element's outermost atoms, however deep those lie. Each is within a sphere whose radius is about 0.4 of its atom's shortest bond, so a change in that bond at the face changes the value by that alone.", "The cut shares one plane's atoms unevenly between the two sides, and a face that ends in a whole plane can have very different values.", "The cut breaks 19.8 Ba–O (2.71 to 2.97 Å), 4.4 Cu–O (1.93 Å) and 4.4 Y–O (2.40 Å) bonds per nm², for the two new faces together.", "The slab's two sides differ, so its energy and stress are their means, and any pair of numbers is in the order of the terminations.", "The slab is bare and stoichiometric. A learned potential (PET-OMat) chose its cut and starting positions, from which r²SCAN relaxed it, with its middle held. A reconstruction may have been missed, and no other thickness was tried.", "The remaining notes are on the crystal's structure and ground state.", "r²SCAN binds monovalent Cu in oxides too weakly against divalent Cu and the metal, by about 0.1 eV for each Cu atom in our test against measurement. So it makes Cu₂O unstable against CuO and Cu, though the real one is stable.", "Without a U, r²SCAN can turn an insulating oxide or halide with moments into a metal.", "r²SCAN can give a metal moments that are too large, or that the real one lacks, and can choose the wrong order."], "caution": "The crystal's structure or ground state is in some doubt; see the notes after the results.", "values": {"mean_surface_energy_J_per_m2": 1.15, "work_function_eV": [2.24, 2.94], "mean_tensile_surface_stress_averaged_over_directions_N_per_m": 1.4, "outer_atoms_move_out_from_slab_middle_A": [{"Ba": -0.29}, {"Y": -0.19, "O": 0.02, "Ba": -0.18}], "moment_within_spheres_of_topmost_atoms_μB": [{"Cu": {"least": 0.12, "greatest": 0.43}}, {"Cu": 0.34}], "their_moment_within_spheres_in_the_crystal_μB": [{"Cu": {"least": 0.01, "greatest": 0.47}}, {"Cu": {"least": 0.08, "greatest": 0.47}}]}, "structure": {"cell": {"a": 3.867, "b": 7.659, "c": 11.747}, "sites": [["Ba", "4u", 0, 0.2436, 0.3119], ["Y", "2m", 0, 0.251, 0], ["Cu", "1d", 0.5, 0, 0.5], ["Cu", "1h", 0.5, 0.5, 0.5], ["Cu", "2s", 0.5, 0, 0.1399], ["Cu", "2t", 0.5, 0.5, 0.1404], ["O", "1c", 0, 0, 0.5], ["O", "2q", 0, 0, 0.122], ["O", "2r", 0, 0.5, 0.1218], ["O", "2s", 0.5, 0, 0.3413], ["O", "2t", 0.5, 0.5, 0.3491], ["O", "4v", 0.5, 0.2501, 0.1215]], "relaxed_in": "r²SCAN", "starting_structure": "a calculated one from the Materials Project", "slab": {"atoms": 100, "thickness_A": 15.3, "surface_cell": {"a": 7.73, "b": 11.75, "gamma": 90.0}}}, "ground_state": {"method": "r²SCAN", "program": "dft", "energy_above_hull_meV_per_atom": 4, "magnetic_order": "antiferromagnetic"}, "notes_on_the_results": {"notes": ["The remaining notes are on the crystal's structure and ground state.", "Learned potentials relaxed some other structures of this formula and put them higher, and DFT didn't calculate them, so one may still be lower."]}, "run_times": {"this_property": ["The learned potential PET-OMat, first guess at the structure, which DFT may not use (50 atoms): 12 s on 4 vCPUs (Intel Xeon).", "The learned potential PET-OMat, screening and relaxations of candidate slabs, 6 runs: from 8 s (at most 96 atoms) to 5.9 min (at most 137 atoms, 5 faces) on 16 vCPUs (AMD EPYC), summing to 17 min.", "r²SCAN relaxation in a fixed cell, 5 runs (spin-polarised, cell with vacuum): from 1.9 min (50 atoms, 25 k-points, 4 steps) to 21 min (100 atoms, 15 k-points, 15 steps) on 16 vCPUs (AMD EPYC), summing to 47 min.", "r²SCAN single point, 7 runs (spin-polarised): from 2.9 min (50 atoms, 315 k-points) to 13 min (100 atoms, 28 k-points, cell with vacuum) on 16 vCPUs (AMD EPYC), summing to 49 min.", "Together these used 30 vCPU-hours.", "These runs were for 4 cuts of its faces together."]}}